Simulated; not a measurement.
{"formula": "CaMg2Sb2", "space_group": "P-3m1", "property": "phonon spectrum", "method": {"name": "harmonic phonons by finite displacements in r²SCAN+rVV10", "program": "Our DFT code for the forces and phonopy 4.13 for the interpolation, with our own scripts for the force constants and sums", "known_error": "In our tests of r²SCAN on insulators without moments, the highest optical frequency at Γ, without any longitudinal shift, was typically 1.3% from the measured one (91 crystals) and the entropy at 298 K 1.2% (62), with nine in ten within about 6 and 4%, but one soft polar mode was 30% too low."}, "notes": ["The force constants are from frozen waves at 8 distinct wavevectors, on a superlattice that is at least 15 Å across.", "The LO–TO splitting is from Born charges and ε∞ found by perturbation theory in our DFT code with r²SCAN.", "The optical frequencies at Γ are without the shift of the longitudinal modes.", "The sums over the modes are given whether or not the crystal survives to each temperature, and leave out anharmonicity and thermal expansion.", "An instability between the calculated wavevectors could be missed, as could a weak one to a uniform strain.", "The Debye temperature is that of a Debye spectrum with the same mean frequency, and can lie far from the usual one, which rests on the sound waves.", "The dispersion's lines are in the reciprocal axes of the conventional cell, and run from Γ up to the wave that doubles the primitive cell. A point with * is interpolated, which is least sure for the lowest branches, and can make a real mode imaginary. At ζ = 0 the longitudinal modes have their shift for that direction.", "The values leave out spin–orbit coupling.", "The remaining notes are on the crystal's structure and ground state.", "Without spin–orbit coupling, a narrow gap in r²SCAN+rVV10 of a compound of Sb, Te, Hg or Tl can be too wide as well as too narrow.", "With spin–orbit coupling a gap in r²SCAN+rVV10 is usually too narrow, so it needn't be nearer the real one than the gap without."], "structure": {"cell": {"a": 4.647, "c": 7.523}, "sites": [["Ca", "1a", 0, 0, 0], ["Mg", "2d", "1/3", "2/3", 0.3687], ["Sb", "2d", "1/3", "2/3", 0.7548]], "relaxed_in": "r²SCAN+rVV10", "starting_structure": "a measured one from the Crystallography Open Database"}, "values": {"has_imaginary_modes": false, "highest_frequency_cm-1": 293, "optical_frequencies_at_gamma_cm-1": [81, 81, 124, 143, 143, 162, 221, 228, 228, 245, 245, 253], "highest_longitudinal_frequency_at_gamma_cm-1": 265, "frequencies_at_zone_boundary_cm-1": {"A": [56, 56, 56, 56, 76, 104, 146, 146, 191, 228, 228, 233, 245, 245, 262], "L": [57, 61, 93, 94, 111, 130, 137, 142, 162, 202, 202, 220, 242, 262, 293], "M": [63, 80, 86, 87, 110, 123, 143, 146, 162, 199, 210, 218, 244, 267, 274]}, "dispersion_cm-1": {"(ζ, 0, 0)": {"ζ = 0": [0, 0, 0, 81, 81, 124, 143, 156, 163, 221, 228, 245, 245, 253, 265], "ζ = 1/8*": [27, 29, 48, 83, 88, 120, 142, 158, 161, 217, 227, 230, 244, 260, 266], "ζ = 1/4": [46, 55, 86, 87, 99, 112, 142, 153, 162, 207, 214, 222, 243, 266, 269], "ζ = 3/8*": [58, 75, 83, 93, 109, 117, 143, 147, 162, 199, 210, 218, 244, 268, 272], "ζ = 1/2": [63, 80, 86, 87, 110, 123, 143, 146, 162, 199, 210, 218, 244, 267, 274]}, "(ζ, ζ, 0)": {"ζ = 0": [0, 0, 0, 81, 81, 124, 143, 156, 163, 221, 228, 245, 245, 253, 265], "ζ = 1/6*": [55, 65, 91, 92, 98, 111, 141, 153, 161, 206, 207, 224, 245, 265, 266], "ζ = 1/4": [72, 82, 88, 106, 107, 120, 143, 145, 157, 200, 201, 220, 247, 263, 263], "ζ = 1/3*": [79, 83, 83, 113, 123, 123, 139, 149, 149, 199, 199, 216, 247, 261, 261], "ζ = 1/2": [63, 80, 86, 87, 110, 123, 143, 146, 162, 199, 210, 218, 244, 267, 274]}, "(0, 0, ζ)": {"ζ = 0": [0, 0, 0, 81, 81, 124, 143, 143, 204, 221, 228, 228, 245, 245, 265], "ζ = 1/8*": [15, 15, 24, 79, 79, 123, 144, 144, 201, 224, 228, 228, 245, 245, 264], "ζ = 1/4*": [30, 30, 47, 74, 74, 118, 145, 145, 196, 228, 228, 228, 245, 245, 263], "ζ = 3/8*": [44, 44, 66, 66, 67, 110, 145, 145, 192, 228, 228, 232, 245, 245, 262], "ζ = 1/2": [56, 56, 56, 56, 76, 104, 146, 146, 191, 228, 228, 233, 245, 245, 262]}}, "density_of_states": {"bin_width_cm-1": 20, "percent_of_modes": [0, 1, 4, 10, 12, 11, 2, 16, 3, 3, 12, 5, 8, 10, 1]}, "mean_frequency_cm-1": 159, "mean_frequency_by_element_cm-1": {"Ca": 145, "Mg": 219, "Sb": 107}, "debye_temperature_of_the_mean_frequency_K": 306, "widest_gap_cm-1": 7, "branch_groups": [{"branches": 6, "range_cm-1": [0, 130], "kinetic_energy_percent": {"Sb": 82}}, {"branches": 9, "range_cm-1": [137, 293], "kinetic_energy_percent": {"Mg": 61, "Ca": 28, "Sb": 12}}], "zero_point_energy_meV_per_atom": 29.6, "vibrational_free_energy_meV_per_atom": {"50 K": 29, "100 K": 25, "200 K": 4, "298 K": -27, "600 K": -166, "1000 K": -410}, "vibrational_entropy_J_per_K_mol_atoms": {"50 K": 4.0, "100 K": 12.4, "200 K": 26.0, "298 K": 35.1, "600 K": 52.0, "1000 K": 64.6}, "isochoric_heat_capacity_J_per_K_mol_atoms": {"50 K": 7.9, "100 K": 16.3, "200 K": 22.0, "298 K": 23.6, "600 K": 24.6, "1000 K": 24.8}, "isochoric_specific_heat_at_298_K_J_per_g_K": 0.355, "mean_on_site_force_constant_N_per_m": {"Ca": 53, "Mg": 73, "Sb": 100}, "rms_displacement_along_one_axis_at_298_K_Å": {"Ca": 0.111, "Mg": 0.109, "Sb": 0.095}, "rms_displacement_along_one_axis_at_0_K_Å": {"Ca": 0.056, "Mg": 0.061, "Sb": 0.039}, "rms_displacement_by_axis_at_298_K_Å": {"Ca": {"c": 0.108, "perpendicular to c": 0.112}, "Mg": {"c": 0.111, "perpendicular to c": 0.108}, "Sb": {"c": 0.097, "perpendicular to c": 0.094}}}, "ground_state": {"method": "r²SCAN+rVV10", "program": "our DFT code", "energy_above_hull_meV_per_atom": 0, "magnetic_order": "none"}, "repeats": [{"of": "harmonic phonons", "report": ["VASP repeated the harmonic phonons with r²SCAN+rVV10, on our DFT code's structure, at all its wavevectors. The Born charges and ε∞ are our DFT code's.", "Stability of the harmonic phonons in r²SCAN+rVV10: no mode is imaginary at the wavevectors that were calculated, and the interpolation finds none between them, though it can miss a weak instability to a uniform strain.", "At Γ the optical modes are at 81 (×2), 124, 143 (×2), 162, 221, 228 (×2), 245 (×2) and 252 cm⁻¹. That is without the field of a longitudinal wave, with which the highest is 265 cm⁻¹. The whole spectrum's top is 293 cm⁻¹.", "On the zone's boundary, where a wave doubles the cell, the lowest mode at each point is 56 cm⁻¹ at A, 57 cm⁻¹ at L and 63 cm⁻¹ at M. The softest has 83% of its kinetic energy on Sb and 17% on Mg, and moves the atoms mostly perpendicular to c.", "Branches, with each element's share of their kinetic energy: 6 from 0 to 130 cm⁻¹ (82% Sb); 9 from 137 to 293 cm⁻¹ (60% Mg, 28% Ca, 12% Sb). The gap between them is 7 cm⁻¹ wide, and the frequency of its upper edge is 1.06 times that of its lower edge.", "The mean frequency is 159 cm⁻¹. By element it is 145 for Ca, 218 for Mg and 107 for Sb. At 298 K the root-mean-square displacement along one axis, averaged over all directions, is 0.111 Å for Ca, 0.109 Å for Mg and 0.095 Å for Sb.", "The zero-point energy is 29.6 meV per atom, and the vibrational free energy, with it, is −27 meV per atom at 298 K, −166 at 600 K and −410 at 1000 K. At 298 K the entropy is 35.1 and the heat capacity at constant volume 23.6 J/(K·mol of atoms), which is 94% of 3R. These leave out anharmonicity and thermal expansion.", "For this check both codes moved the atoms by about 0.025 Å, and not the first run's 0.003, so our test by energy that the electrons kept their state is looser. VASP's energy at rest isn't tested, since the codes' energies can't be compared.", "VASP repeated the forces on our DFT code's structure."], "run_times": {"this_calculation": ["Our DFT code, r²SCAN+rVV10 single point, 6 runs (5 atoms, 192 k-points): 16 to 19 s each on 4 vCPUs (AMD EPYC), summing to 1.8 min.", "Our DFT code, r²SCAN+rVV10 single point, 34 runs: from 7 s (10 atoms, 96 k-points) to 22 s (20 atoms, 48 k-points) on 16 vCPUs (AMD EPYC), summing to 7.5 min.", "phonopy, phonon spectrum and thermal properties from given force constants (5 atoms): 2 s on 4 vCPUs (Intel Xeon)."]}}], "notes_on_the_results": {"notes": ["The zone's boundary is listed only where a wave doubles the cell. The softest mode there has 83% of its kinetic energy on Sb and 17% on Mg, and moves the atoms mostly perpendicular to c."]}, "run_times": {"this_property": ["Our DFT code, r²SCAN+rVV10 single point, 7 runs (5 atoms, 192 k-points): 9 to 20 s each on 4 vCPUs (AMD EPYC), summing to 2.1 min.", "Our DFT code, r²SCAN+rVV10 single point, 34 runs: from 9 s (10 atoms, 96 k-points) to 38 s (20 atoms, 48 k-points) on 16 vCPUs (AMD EPYC), summing to 10 min.", "Our DFT code, r²SCAN DFPT permittivity and Born charges with their ground state (5 atoms, 144 k-points, further k-points of its own for the field's response): 58 s on 4 vCPUs (AMD EPYC).", "phonopy, phonon spectrum and thermal properties from given force constants (5 atoms): 1 s on 4 vCPUs (Intel Xeon).", "phonopy, phonon density of states from given force constants (5 atoms): 1 s on 4 vCPUs (Intel Xeon).", "phonopy, phonon dispersion from given force constants (5 atoms): 2 s on 4 vCPUs (Intel Xeon).", "Together these used 2.9 vCPU-hours."]}}